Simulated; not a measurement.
{"formula": "Hf2Pd2AlBi", "space_group": "I-42d", "property": "effective masses", "method": {"name": "r²SCAN without spin–orbit coupling or phonons, as the bare bands' conductivity masses, averaged over each edge's carriers at 300 K", "program": "The DFT code and BoltzTraP2 26.3.1", "known_error": "In our tests against HSE06 with spin–orbit coupling, r²SCAN's mean masses were 8% off for the electrons of 12 semiconductors and 13% off for the holes of nine, which were mostly too light."}, "notes": ["A carrier's mass is the harmonic mean over directions.", "The distance to the next band is the least at one k-point, among the states within 0.1 eV of the edge.", "The remaining notes are on the crystal's structure and ground state.", "Without spin–orbit coupling, the gap in r²SCAN of a compound of Pb, Bi or Po can be far wider than the real one, as it is in PbTe and Bi₂Te₃."], "values": {"electron_mass_mₑ": 0.53, "electron_masses_by_direction_mₑ": {"in the ab plane": 0.42, "along c": 1.2}, "electron_density_of_states_mass_mₑ": 0.62, "effective_density_of_conduction_states_at_300_K_per_cm3": 1.2e+19, "conduction_bottom_at": "Γ", "distance_to_the_next_conduction_band_eV": 0.68, "hole_mass_mₑ": 0.83, "hole_masses_by_direction_mₑ": {"in the ab plane": 0.82, "along c": 0.85}, "hole_density_of_states_mass_mₑ": 2.9, "effective_density_of_valence_states_at_300_K_per_cm3": 1.2e+20, "valence_top_at": "Γ", "distance_to_the_next_valence_band_eV": 0.0}, "structure": {"cell": {"a": 6.312, "c": 12.596}, "sites": [["Hf", "8c", 0, 0, 0.2441], ["Pd", "8d", 0.2341, 0.25, 0.125], ["Al", "4a", 0, 0, 0], ["Bi", "4b", 0, 0, 0.5]], "relaxed_in": "r²SCAN", "starting_structure": "a calculated one from the Open Quantum Materials Database"}, "ground_state": {"method": "r²SCAN", "program": "dft", "energy_above_hull_meV_per_atom": 16, "magnetic_order": "none"}, "run_times": {"this_property": ["r²SCAN single point with band energies (12 atoms, 5×5×5 k-mesh, bands at 27 k-points): 28 s on 4 vCPUs (AMD EPYC).", "r²SCAN single point with band energies, 5 runs (12 atoms, 5×5×5 k-mesh): from 26 s (bands at 138 k-points) to 45 s (bands at 320 k-points) on 16 vCPUs (AMD EPYC), summing to 3.1 min.", "BoltzTraP2, band interpolation and Boltzmann transport (12 atoms, 7 bands, 642 irreducible k-points): 13 s on 4 vCPUs (AMD EPYC).", "Together these used 52 vCPU-minutes."]}}